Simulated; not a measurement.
{"formula": "La2PdAu3Al4", "space_group": "P-4m2", "property": "relaxed structure and formation energy", "method": {"name": "r²SCAN", "program": "our DFT code", "known_error": "On alloys and other crystals with few anions or none in our tests, it missed measured formation enthalpies by 0.05 eV per atom and volumes by 1.5% on average. Its competing phases and elements may have used any of our builds. Put on one zero, their energies agreed within 0.13 meV per atom in nine of ten, but about one magnetic run in fifty ended in another state."}, "notes": ["A learned potential took the relaxation's first steps, and DFT finished it. No distortion of lower symmetry was looked for, except any that an order of spins or orbitals brings, so the crystal may be unstable against one.", "The values with spin–orbit coupling rest on a further run, with no atom moved. All the others leave it out. In our tests on six compounds, our DFT code and VASP differed by 0.01 eV per atom on average in the coupling's effect on the formation energy.", "The hull is built from a list of measured and predicted phases of these elements, in the same method. Most of those were relaxed by a learned potential and then loosely by DFT, which in a few left the potential's cell as it was.", "In our tests the cohesive energies of 22 transition metals missed by 0.4 eV per atom on average, and a compound carries its elements' errors in proportion.", "The states at the Fermi level are averaged over about 0.1 eV.", "A label such as Au1 counts that element's sites, in the structure's order.", "The formation energy is relative to double hcp La, fcc Pd (ferromagnetic in r²SCAN, unlike the real metal; the moments lower that metal by about 10 meV per Pd atom), fcc Au and fcc Al.", "Our list of phases has no other structure of this formula, so none was compared."], "values": {"formation_energy_eV_per_atom": -0.854, "energy_above_hull_meV_per_atom": 0, "cohesive_energy_eV_per_atom": 4.51, "band_gap_eV": 0.0, "states_at_fermi_level_per_eV_per_atom": 0.51, "unenhanced_sommerfeld_coefficient_mJ_per_K2_per_mol_of_atoms": 1.21, "density_g_per_cm3": 8.77, "volume_Å3_per_atom": 20.51, "magnetic_order": "none", "formation_energy_with_spin_orbit_eV_per_atom": -0.883, "band_gap_with_spin_orbit_eV": 0.0, "states_at_fermi_level_with_spin_orbit_per_eV_per_atom": 0.5, "dimensions_of_bonding": 3, "is_polar": false, "nearest_neighbours_Å": {"Au–Al": 2.56, "Pd–Al": 2.56, "La–Au": 3.37}, "neighbours": {"La": "6 Au (4 at 3.37 and 2 at 3.42 Å), 8 Al (4 at 3.40 and 4 at 3.43 Å) and 2 Pd at 3.42 Å", "Pd": "4 Al at 2.56 Å, 4 Au at 3.14 Å and 4 La at 3.42 Å [distorted cuboctahedron]", "Au1": "4 Al at 2.56 Å, 4 Pd at 3.14 Å and 4 La at 3.42 Å [distorted cuboctahedron]", "Au2": "5 Al (1 at 2.56 and 4 at 2.61 Å) and 4 La at 3.37 Å", "Al1 and Al2": "4 Au at 2.61 Å, 4 Al at 3.14 Å and 4 La at 3.43 Å", "Al3": "3 Au at 2.56 Å, 2 Pd at 2.56 Å and 4 La at 3.40 Å"}, "lowest_mixture_of_other_formulas": [{"formula": "LaAu2Al2", "space_group": "P4/nmm", "share_of_atoms": 0.5, "formation_energy_eV_per_atom": -0.83, "structure_is_by_analogy": true}, {"formula": "LaPdAuAl2", "space_group": "P4/nmm", "share_of_atoms": 0.5, "formation_energy_eV_per_atom": -0.876, "structure_is_from": "OQMD"}], "energy_above_that_mixture_meV_per_atom": -1}, "structure": {"cell": {"a": 4.434, "c": 10.432}, "sites": [["La", "2g", 0, 0.5, 0.249], ["Pd", "1a", 0, 0, 0], ["Au", "1b", 0.5, 0.5, 0], ["Au", "2g", 0, 0.5, 0.6319], ["Al", "1c", 0.5, 0.5, 0.5], ["Al", "1d", 0, 0, 0.5], ["Al", "2g", 0, 0.5, 0.8773]], "relaxed_in": "r²SCAN", "before_relaxation": {"source": "a calculated one from the Alexandria database", "space_group": "P-4m2", "cell": {"a": 4.465, "c": 10.429}, "sites": [["La", "2g", 0, 0.5, 0.2479], ["Pd", "1a", 0, 0, 0], ["Au", "1b", 0.5, 0.5, 0], ["Au", "2g", 0, 0.5, 0.6325], ["Al", "1c", 0.5, 0.5, 0.5], ["Al", "1d", 0, 0, 0.5], ["Al", "2g", 0, 0.5, 0.8774]]}}, "notes_on_the_results": {"notes": ["The relaxed crystal is itself among the listed phases, one from Alexandria.", "No lower state came from starting with parallel or opposed spins."]}, "run_times": {"relaxation_and_ground_state": ["The learned potential PET-MAD, first guess at the structure, which DFT may not use (10 atoms): 13 s on 4 vCPUs (AMD EPYC).", "Our DFT code, r²SCAN single point, 8 runs (10 atoms): from 11 s (192 k-points, light settings) to 46 s (192 k-points, spin-polarised, light settings) on 4 vCPUs (AMD EPYC), summing to 3.4 min.", "Our DFT code, r²SCAN single point, 4 runs (20 atoms, spin-polarised, light settings): from 19 s (98 k-points) to 31 s (96 k-points) on 16 vCPUs (AMD EPYC), summing to 89 s.", "Our DFT code, r²SCAN relaxation, 2 runs (10 atoms): 11 s (196 k-points, 5 steps) and 14 s (432 k-points, 3 steps) on 16 vCPUs (AMD EPYC).", "Our DFT code, r²SCAN single point with band energies (10 atoms, 256 k-points, bands at 121 k-points): 14 s on 16 vCPUs (AMD EPYC).", "Our DFT code, r²SCAN single point with density of states (10 atoms, 147 k-points, 1,176-point k-mesh for the density of states): 11 s on 16 vCPUs (AMD EPYC).", "Our DFT code, r²SCAN+SOC single point with density of states (10 atoms, 147 k-points, 1,176-point k-mesh for the density of states): 36 s on 16 vCPUs (AMD EPYC).", "Together these used 61 vCPU-minutes."]}}